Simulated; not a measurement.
{"formula": "BaAg(SeO3)2", "space_group": "C2/c", "property": "effective masses", "method": {"name": "r²SCAN without spin–orbit coupling or phonons, as the bare bands' conductivity masses, averaged over each edge's carriers at 300 K", "program": "The DFT code and BoltzTraP2 26.3.1"}, "notes": ["A carrier's mass is the harmonic mean over directions.", "The distance to the next band is the least at one k-point, among the states within 0.1 eV of the edge.", "The moments are held in their order, which a real crystal may have lost at 300 K. Another order, even of nearly the same energy, can halve or double a heavy mass.", "Coordinates of k are in the reciprocal axes of the conventional cell.", "The remaining notes are on the crystal's structure and ground state.", "r²SCAN can choose the wrong magnetic order, or give one to a crystal that really has none."], "caution": "Some of these results are doubtful; see the notes after them.", "structure": {"cell": {"a": 9.138, "b": 10.945, "c": 6.589, "beta": 107.51}, "sites": [["Ag", "4e", 0, 0.0914, 0.25], ["Ba", "4e", 0, 0.6719, 0.25], ["Se", "8f", 0.1999, 0.3675, 0.3335], ["O", "8f", 0.102, 0.1043, 0.5852], ["O", "8f", 0.141, 0.4682, 0.1362], ["O", "8f", 0.1897, 0.2335, 0.1951]], "relaxed_in": "r²SCAN", "starting_structure": "a calculated one from the Alexandria database"}, "values": {"electron_mass_mₑ": 8.6, "electron_masses_by_direction_mₑ": {"at 21° from the normal to the ab plane": 4.5, "along b": 10, "at 8° from [10−1]": 34}, "electron_density_of_states_mass_mₑ": 9.3, "effective_density_of_conduction_states_at_300_K_per_cm3": 7.1e+20, "conduction_bottom_at": "near k = (0.42, 0, 0.23)", "distance_to_the_next_conduction_band_of_its_spin_eV": 3.51, "hole_mass_mₑ": 2.9, "hole_masses_by_direction_mₑ": {"along b": 2.4, "at 19° from c": 2.5, "at 19° from the normal to the bc plane": 4.7}, "hole_density_of_states_mass_mₑ": 3.9, "effective_density_of_valence_states_at_300_K_per_cm3": 2e+20, "valence_top_at": "near k = (0.04, 1, −0.26)", "distance_to_the_next_valence_band_of_its_spin_eV": 0.08}, "ground_state": {"method": "r²SCAN", "program": "dft", "energy_above_hull_meV_per_atom": 105, "magnetic_order": "antiferromagnetic"}, "notes_on_the_results": {"notes": ["The gap of these bands, 0.47 eV, is well under HSE06's, 1.43, so their edges may be other states than the real ones, or have other shapes.", "The remaining notes are on the crystal's structure and ground state.", "Without a U, the gap in r²SCAN of a compound with moments on an open d shell can be several times too narrow."], "on_the_method": {"known_error": "We have no test on magnets or on bands as narrow as its electrons', whose masses depend strongly on the functional, and whose real carriers often hop as small polarons."}}, "run_times": {"this_property": ["r²SCAN single point with band energies, 6 runs (20 atoms, 144 k-points, spin-polarised): from 29 s (bands at 19 k-points) to 2.2 min (bands at 320 k-points) on 16 vCPUs, summing to 8.3 min.", "BoltzTraP2, band interpolation and Boltzmann transport (20 atoms, 8 bands, 331 irreducible k-points): 7 s on 4 vCPUs (AMD EPYC).", "Together these used 2.2 vCPU-hours."]}}